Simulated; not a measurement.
{"property": "migration barrier of a dopant or an impurity", "host": "YF3", "host_structure": "orthorhombic", "guest": "Au", "defect": "interstitial Au", "charge": -1, "unpaired_electrons": 0, "choice_of_charge": "A rough first look in r²SCAN tried the charges +3, +1 and −1. This one was taken as the lowest of those over part of the gap. It needn't be the stable one at a given Fermi level.", "definition": "The highest point of the lowest path that was found on which the guest can travel without end in at least one direction, counted from the defect's lowest form (a form is a relaxed local minimum), at a fixed charge and spin. As for diffusion in equilibrium, the path needn't pass through that form, though a guest that starts there has to get out of it first. The guest may take a host atom's site while that atom stays beside it (within 3.3 Å for the lowest form, unless the path has a lower one, and about 4.6 Å on the way, or 0.3 Å more in the larger cell). It leaves out the energy to form the defect, and any trapping at others.", "method": "Plane-wave PAW DFT in our DFT code, on the host's r²SCAN lattice, with the supercell fixed and all atoms free. Forms were relaxed from many starts and joined by climbing-image elastic bands, in r²SCAN at 420 eV, in 64 sites with one mean-value k-point. The search then went on from its low forms and hops in 256 sites with the Γ point. In all it took 213 relaxations and 156 bands in r²SCAN. r²SCAN's barrier is from single points on the deciding structures, at 520 eV with one mean-value k-point. HSE06's adds to each of those the change from r²SCAN to HSE06 in the 64-site cell, where both relaxed the forms and the bands. HSE06 had no search of its own. The barrier has no spin polarisation. Single points at 420 eV, with the searches' k-points, then tested the lowest form and the highest saddle against r²SCAN's triplet and, if that lay under 2.5 eV above, against a start with opposite spins. Warnings about magnetism can come from those. A charged cell has a uniform background, and no correction, which would nearly cancel in a barrier. There is no zero-point, thermal, spin–orbit or added dispersion term.", "known_errors": "Against measured barriers of interstitials, r²SCAN missed 13 in covalent semiconductors, mostly silicon, by 0.11 eV on average (at worst 0.75 too low); 5 of H, Li and He in TiO₂, SnO₂ and In₂O₃ by 0.42 eV on average (at worst 1.15 too low); and 10 loosely measured ones, most in nitrides, by 0.43 eV on average (at worst 1.15 too low). HSE06 did about as well. None was of a halogen or in HfO₂, ZrO₂ or Al₂O₃, and a measured barrier can include trapping or be along a harder direction. The search can miss a lower form or path. A second one, with other random starts and twice the effort, moved 3 of 97 barriers by over 0.1 eV. VASP, on the same structures, came within 0.02 eV of 18 r²SCAN barriers of closed-shell defects in hosts with a gap, on average, and 0.11 at worst.", "migration_barrier_eV": {"r2SCAN": 0.92, "HSE06": 0.92}, "r2SCAN_barrier_is_for_travel": "in all three dimensions, to within about 0.05 eV", "directions": {"about": "These are r²SCAN's as relaxed, and those by extent count from form A. Directions and planes are in the conventional cell, and stand for their equivalents, which together may span more dimensions than one path does. All but the lowest had a lighter search, and so are upper bounds.", "r2SCAN_barriers_by_extent_of_travel_eV": {"within the (1 0 0) plane": 0.92, "in all three dimensions": 0.94}}, "path": {"about": "Structures and energies here are r²SCAN's as relaxed, before the final single points, and energies count from form A. A letter stands for all of a form's copies by symmetry, and a hop may be taken either way. Up to five of the lowest forms are listed, with those on the path. Other atoms than those named may lie well off their sites.", "forms": {"A": {"r2SCAN_energy_eV": 0.0, "is": "Au 0.8 Å from a site of F, with a displaced F atom 2.8 Å from it. Nearest to the guest are 8 F at 2.52 to 3.06 Å and 3 Y at 2.67 to 2.79 Å."}, "B": {"r2SCAN_energy_eV": 0.21, "is": "Au 0.7 Å from a site of F, with a displaced F atom 2.7 Å from it. Nearest to the guest are 9 F at 2.61 to 3.04 Å, 3 Y at 2.67 to 2.77 Å and 1 F at 3.26 Å."}, "C": {"r2SCAN_energy_eV": 0.25, "is": "Au 0.7 Å from a site of F, with a displaced F atom 4.4 Å from it. Nearest to the guest are 9 F at 2.52 to 3.13 Å and at least 3 Y at 2.72 to 2.77 Å."}, "D": {"r2SCAN_energy_eV": 0.34, "is": "Au between the sites. Nearest to the guest are 4 F at 2.43 to 2.60 Å, 3 Y at 2.74 to 2.88 Å and 1 F at 2.86 Å."}, "E": {"r2SCAN_energy_eV": 0.38, "is": "Au 0.6 Å from a site of F, with a displaced F atom 3.9 Å from it. Nearest to the guest are 8 F at 2.57 to 3.02 Å and 3 Y at 2.65 to 2.74 Å."}, "F": {"r2SCAN_energy_eV": 0.39, "is": "Au 0.6 Å from a site of F, with a displaced F atom 4.7 Å from it. Nearest to the guest are 8 F at 2.58 to 2.96 Å and 3 Y at 2.66 to 2.75 Å."}, "G": {"r2SCAN_energy_eV": 0.41, "is": "Au 0.5 Å from a site of F, with a displaced F atom 3.2 Å from it. Nearest to the guest are 10 F at 2.60 to 3.24 Å and 3 Y at 2.66 to 2.74 Å."}, "H": {"r2SCAN_energy_eV": 0.43, "is": "Au 0.6 Å from a site of F, with a displaced F atom 3.2 Å from it. Nearest to the guest are 6 F at 2.56 to 2.90 Å, 3 Y at 2.67 to 2.73 Å and at least 3 F at 3.12 to 3.20 Å."}, "I": {"r2SCAN_energy_eV": 0.63, "is": "Au 0.8 Å from a site of F, with a displaced F atom 3.1 Å from it. Nearest to the guest are 2 F at 2.46 to 2.49 Å, 3 Y at 2.66 to 2.86 Å and 6 F at 2.70 to 3.05 Å."}, "J": {"r2SCAN_energy_eV": 0.66, "is": "Au 0.7 Å from a site of F, with a displaced F atom 3.0 Å from it. Nearest to the guest are 2 F at 2.50 Å, 4 Y at 2.68 to 2.96 Å and 7 F at 2.74 to 3.07 Å."}, "K": {"r2SCAN_energy_eV": 0.77, "is": "Au 0.7 Å from a site of F, with a displaced F atom 3.3 Å from it. Nearest to the guest are 5 F at 2.49 to 2.87 Å and 3 Y at 2.67 to 2.73 Å."}}, "hops": [{"hop": 1, "between": ["H", "A"], "largest_moves": "F by 1.9 Å, F by 1.9 Å and F by 1.4 Å", "r2SCAN_energies_along_it_eV": [0.43, 0.5, 0.6, 0.5, 0.27, 0.07, 0.0]}, {"hop": 2, "between": ["H", "F"], "largest_moves": "F by 1.6 Å", "r2SCAN_energies_along_it_eV": [0.43, 0.43, 0.43, 0.4, 0.39, 0.4, 0.39]}, {"hop": 3, "between": ["F", "E"], "largest_moves": "Au by 1.1 Å", "r2SCAN_energies_along_it_eV": [0.39, 0.43, 0.49, 0.43, 0.38]}, {"hop": 4, "between": ["C", "E"], "largest_moves": "F by 2.1 Å, F by 1.8 Å, F by 1.5 Å and Au by 1.2 Å", "r2SCAN_energies_along_it_eV": [0.25, 0.29, 0.36, 0.43, 0.42, 0.46, 0.51, 0.46, 0.46, 0.46, 0.38]}, {"hop": 5, "between": ["D", "C"], "largest_moves": "F by 2.1 Å, F by 1.6 Å and Au by 1.1 Å", "r2SCAN_energies_along_it_eV": [0.34, 0.38, 0.53, 0.68, 0.72, 0.63, 0.4, 0.29, 0.25]}, {"hop": 6, "between": ["D", "K"], "largest_moves": "F by 2.0 Å and Au by 1.0 Å", "r2SCAN_energies_along_it_eV": [0.34, 0.41, 0.65, 0.76, 0.78, 0.76, 0.84, 0.82, 0.77]}, {"hop": 7, "between": ["K", "J"], "largest_moves": "Au by 1.4 Å", "r2SCAN_energies_along_it_eV": [0.77, 0.88, 0.81, 0.74, 0.7, 0.66]}, {"hop": 8, "between": ["J", "I"], "largest_moves": "F by 1.9 Å, F by 1.9 Å and F by 1.3 Å", "r2SCAN_energies_along_it_eV": [0.66, 0.67, 0.72, 0.79, 0.87, 0.92, 0.9, 0.78, 0.7, 0.63], "is_the_highest": true}, {"hop": 9, "between": ["D", "I"], "largest_moves": "F by 1.7 Å and Au by 0.8 Å", "r2SCAN_energies_along_it_eV": [0.34, 0.39, 0.58, 0.79, 0.7, 0.63]}], "a_sequence_of_hops_that_repeats": [1, 2, 3, 4, 5, 6, 7, 8, 9, 5, 4, 3, 2, 1], "at_the_highest_saddle": "Nearest to the guest are 6 F at 2.46 to 2.92 Å and 4 Y at 2.68 to 3.04 Å."}, "r2SCAN_as_relaxed_by_sites_in_the_supercell_eV": {"64": 1.07, "256": 0.92, "64, for the larger cell's form and saddle": 1.16}, "structures": {"about": "The cells are the host's r²SCAN ones. The atoms are those within 4.5 Å of the guest, in Å from it, as r²SCAN relaxed them. The saddle needn't lie beside the lowest form.", "space_group": "Pnma (62)", "conventional_cell_ang": [[6.374, 0.0, 0.0], [0.0, 6.862, 0.0], [0.0, 0.0, 4.377]], "supercell_ang": [[12.748, 0.0, -8.754], [-12.748, 0.0, -8.754], [0.0, 13.723, 8.754]], "lowest_form": ["Au 0.00 0.00 0.00", "F -1.27 -1.48 -1.60", "F -2.38 -0.56 0.92", "Y 2.42 0.83 0.77", "Y -0.96 0.84 -2.43", "F -0.27 -2.69 0.65", "F 1.99 -1.42 1.31", "Y -1.00 0.89 2.45", "F 0.85 -0.52 -2.65", "F 2.47 -1.37 -0.92", "F 1.08 0.14 2.79", "F 0.89 2.28 1.84", "F -2.25 2.07 0.85", "Y 0.82 -2.66 -1.74", "F 0.97 2.07 -2.48", "F -1.15 2.90 -1.41", "F -1.02 -1.35 2.99", "F -3.13 0.79 -1.61", "Y -2.44 -2.67 -0.03", "F 2.10 2.94 -0.25", "F 3.30 0.93 -1.47", "Y 0.87 -2.66 2.72", "Y -4.11 0.78 0.49", "F -0.25 4.29 0.62", "F -1.11 -3.96 -1.40", "F -2.25 -0.46 -3.70", "F 4.30 -0.45 0.82", "F 2.07 -3.88 -0.22", "F -3.20 0.83 2.91", "F -1.20 3.03 3.02"], "highest_saddle": ["Au 0.00 0.00 0.00", "F -0.30 1.19 2.14", "F -1.88 -1.39 0.94", "F 0.59 -2.51 0.57", "Y -0.30 -1.32 -2.31", "Y 1.00 2.45 0.59", "F -1.32 2.41 -0.09", "Y 2.57 -1.27 0.04", "F -2.47 0.10 -1.46", "F -0.49 0.98 -2.70", "Y -0.53 -1.30 2.70", "F 2.81 1.02 0.76", "F 1.79 -1.13 2.24", "F 1.51 -2.32 -1.57", "F 1.61 -0.37 -2.77", "F 1.91 2.27 -1.60", "F -2.35 -2.43 -1.51", "F -3.53 0.98 0.75", "F -2.40 0.11 2.99", "Y -2.26 2.24 -2.21", "Y -2.27 2.27 2.17", "Y -3.73 -1.20 -0.13", "F 3.87 0.09 -1.46", "F -0.37 3.65 1.91", "F 1.96 2.34 2.81", "F 0.70 0.08 4.15", "F -0.42 -3.60 2.31", "F -0.37 3.52 -2.49", "F -0.40 -3.52 -2.50", "F -1.62 -1.16 -4.02"]}, "warnings_in_any_run_including_those_set_aside": {"cutoff_below_recommended": "The cutoff of 420 eV is below the recommended 500 eV.", "lost_moment": "An atom or the cell lost its initial magnetic moment.", "changed_orbitals": "An atom's p, d or f electrons moved to other orbitals or atoms between two SCF runs.", "barrier_in_doubt": "The path is highest at an end point, so it has no barrier, to the accuracy of force_tolerance.", "neb_end_point": "The last end point is at least 0.421 eV higher than another geometry on the same side of the energy maximum, so the barrier from this end point is underestimated."}, "run_times": ["a first look at one charge, with several r²SCAN relaxations side by side, in our DFT code (65 atoms): 293 s on 16 vCPUs (AMD EPYC).", "a stretch of the search, which is many r²SCAN relaxations and elastic bands, in our DFT code, 6 runs (65 to 257 atoms): 1,119 to 6,240 s each on 16 vCPUs (AMD EPYC).", "r²SCAN single point, in our DFT code, 2 runs (65 atoms): 13 to 14 s each on 16 vCPUs (AMD EPYC).", "r²SCAN single point, at the higher cutoff and on the finer mesh, in our DFT code, 6 runs (257 atoms): 70 to 107 s each on 16 vCPUs (AMD EPYC).", "relaxations in r²SCAN and then in HSE06, in our DFT code (65 atoms): 43 s on 16 vCPUs (AMD EPYC).", "elastic bands in r²SCAN and then in HSE06, with their ends' relaxations, in our DFT code, 5 runs (65 atoms): 185 to 422 s each on 16 vCPUs (AMD EPYC).", "HSE06 single point, in our DFT code (65 atoms): 33 s on 16 vCPUs (AMD EPYC).", "r²SCAN single points that test a closed shell against spin-polarised states, in our DFT code, 3 runs (65 to 257 atoms): 35 to 212 s each on 16 vCPUs (AMD EPYC)."]}